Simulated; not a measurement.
{"formula": "Ba2UMoO6", "space_group": "Fm-3m", "property": "effective masses", "method": {"name": "r²SCAN+U without spin–orbit coupling or phonons, as the bare bands' conductivity masses, averaged over each edge's carriers at 300 K", "program": "The DFT code and BoltzTraP2 26.3.1", "known_error": "We have no test on magnets or on f bands, whose masses depend strongly on the functional and the U."}, "notes": ["The distance to the next band is the least at one k-point, among the states within 0.1 eV of the edge.", "The masses are averaged over magnetic domains.", "The moments are held in their order, which a real crystal may have lost at 300 K. Another order, even of nearly the same energy, can halve or double a heavy mass.", "These masses can depend strongly on the U, and with the same U two codes differed by a quarter in one of our tests. Real carriers in such a crystal may hop as small polarons, which are left out.", "In reality an actinide's 5f bands are much changed by spin–orbit coupling and by correlation, which are left out, so the figures for any edge that is made of them are only a rough guide.", "The remaining notes are on the crystal's structure and ground state.", "The ground state's moments on uranium are the spins alone, without the orbital moments that spin–orbit coupling brings. The real moments on uranium, and their order, may be quite different, or they may vanish.", "The gap in r²SCAN+U may be too narrow, but a U on Mo or W can also open a gap in a crystal that is really a metal.", "r²SCAN+U can choose the wrong magnetic order, or give one to a crystal that really has none."], "caution": "The crystal's structure or ground state is in some doubt; see the notes after the results.", "values": {"electron_mass_mₑ": 1.7, "electron_density_of_states_mass_mₑ": 2.5, "effective_density_of_conduction_states_at_300_K_per_cm3": 9.7e+19, "distance_to_the_next_conduction_band_of_its_spin_eV": 0.19, "hole_mass_mₑ": 1.2, "hole_density_of_states_mass_mₑ": 2.4, "effective_density_of_valence_states_at_300_K_per_cm3": 9.6e+19, "distance_to_the_next_valence_band_of_its_spin_eV": 0.46}, "structure": {"cell": {"a": 8.518}, "sites": [["Ba", "8c", 0.25, 0.25, 0.25], ["U", "4a", 0, 0, 0], ["Mo", "4b", 0.5, 0.5, 0.5], ["O", "24e", 0.2516, 0, 0]], "relaxed_in": "r²SCAN+U (U = 1 eV on uranium and 2.7 eV on Mo)", "starting_structure": "a calculated one from the Alexandria database"}, "ground_state": {"method": "r²SCAN+U", "program": "dft", "energy_above_hull_meV_per_atom": 0, "magnetic_order": "antiferromagnetic"}, "notes_on_the_results": {"notes": ["The magnetic cell is twice as large as the crystal's primitive cell. That folds the bands, so the next band can be the same one, brought from another wavevector.", "The remaining notes are on the crystal's structure and ground state.", "The lowest calculated mixture of competing phases rests on the fitted energy of Mo, with which that metal's compounds are usually off by 0.1 eV for each of its atoms, and seldom by over 0.3. Alloys and other metal-rich compounds of Mo are left out in r²SCAN+U, and one of them might lower the mixture."]}, "run_times": {"this_property": ["r²SCAN+U single point with band energies, 5 runs (20 atoms, 108 k-points, spin-polarised): from 26 s (bands at 30 k-points) to 86 s (bands at 320 k-points) on 16 vCPUs (AMD EPYC), summing to 5.3 min.", "BoltzTraP2, band interpolation and Boltzmann transport (20 atoms, 16 bands, 461 irreducible k-points): 7 s on 4 vCPUs (AMD EPYC).", "Together these used 85 vCPU-minutes."]}}